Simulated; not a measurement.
{"property": "migration barrier of a dopant or an impurity", "host": "YOF", "host_structure": "rhombohedral", "guest": "Fe", "defect": "interstitial Fe", "charge": 1, "unpaired_electrons": 3, "choice_of_charge": "A rough first look in r²SCAN tried the charges +3, +2, +1 and 0. This one was taken as the lowest of those over part of the gap. It needn't be the stable one at a given Fermi level.", "definition": "The highest point of the lowest path that was found on which the guest can travel without end in at least one direction, counted from the defect's lowest form (a form is a relaxed local minimum), at a fixed charge and spin. As for diffusion in equilibrium, the path needn't pass through that form, though a guest that starts there has to get out of it first. The guest may take a host atom's site while that atom stays beside it (within 3.3 Å for the lowest form, unless the path has a lower one, and about 4.7 Å on the way, or 0.3 Å more in the larger cell). It leaves out the energy to form the defect, and any trapping at others.", "method": "Plane-wave PAW DFT in our DFT code, on the host's r²SCAN lattice, with the supercell fixed and all atoms free. Forms were relaxed from many starts and joined by climbing-image elastic bands, in r²SCAN at 420 eV, in 96 sites with one mean-value k-point. The search then went on from its low forms and hops in 288 sites with the Γ point. In all it took 60 relaxations and 19 bands in r²SCAN. r²SCAN's barrier is from single points on the deciding structures, at 520 eV with one mean-value k-point. HSE06's adds to each of those the change from r²SCAN to HSE06 in the 96-site cell, where both relaxed the forms and the bands. HSE06 had no search of its own. The number of unpaired electrons was held, and a path on which it changes could be lower. A charged cell has a uniform background, and no correction, which would nearly cancel in a barrier. There is no zero-point, thermal, spin–orbit or added dispersion term.", "known_errors": "Against measured barriers of interstitials, r²SCAN missed 13 in covalent semiconductors, mostly silicon, by 0.11 eV on average (at worst 0.75 too low); 5 of H, Li and He in TiO₂, SnO₂ and In₂O₃ by 0.42 eV on average (at worst 1.15 too low); and 10 loosely measured ones, most in nitrides, by 0.43 eV on average (at worst 1.15 too low). HSE06 did about as well. None was of a halogen or in HfO₂, ZrO₂ or Al₂O₃, and a measured barrier can include trapping or be along a harder direction. The search can miss a lower form or path. A second one, with other random starts and twice the effort, moved 3 of 97 barriers by over 0.1 eV. VASP, on the same structures, came within 0.02 eV of 18 r²SCAN barriers of closed-shell defects in hosts with a gap, on average, and 0.11 at worst.", "migration_barrier_eV": {"r2SCAN": 2.53, "HSE06": 2.57}, "r2SCAN_barrier_is_for_travel": "within the (0 0 1) plane", "directions": {"about": "These are r²SCAN's as relaxed, and those by extent count from form A. Directions and planes are in the conventional cell, and stand for their equivalents, which together may span more dimensions than one path does. All but the lowest had a lighter search, and so are upper bounds.", "r2SCAN_barriers_by_extent_of_travel_eV": {"within the (0 0 1) plane": 2.53, "in all three dimensions": 3.27}}, "path": {"about": "Structures and energies here are r²SCAN's as relaxed, before the final single points, and energies count from form A. A letter stands for all of a form's copies by symmetry, and a hop may be taken either way. Up to five of the lowest forms are listed, with those on the path. Other atoms than those named may lie well off their sites.", "forms": {"A": {"r2SCAN_energy_eV": 0.0, "is": "Fe between the sites. Nearest to the guest are 2 O at 2.15 Å and 6 F at 2.30 Å."}, "B": {"r2SCAN_energy_eV": 0.1, "is": "Fe between the sites. Nearest to the guest are 6 O at 2.28 Å, 2 F at 2.50 Å and 6 Y at 2.73 to 2.74 Å."}}, "hops": [{"hop": 1, "between": ["B", "B"], "largest_moves": "Fe by 3.8 Å", "r2SCAN_energies_along_it_eV": [0.1, 0.51, 1.67, 2.38, 2.53, 2.43, 2.08, 1.3, 0.39, 0.1], "is_the_highest": true, "its_moments_or_occupations_change_on_the_way": true}], "a_sequence_of_hops_that_repeats": [1], "at_the_highest_saddle": "Nearest to the guest are 2 O at 1.76 Å.", "r2SCAN_top_of_the_lowest_path_found_that_passes_through_A_as_relaxed_eV": 3.27}, "r2SCAN_as_relaxed_by_sites_in_the_supercell_eV": {"96": 2.47, "288": 2.53, "96, for the larger cell's form and saddle": 2.47}, "structures": {"about": "The cells are the host's r²SCAN ones. The atoms are those within 4.5 Å of the guest, in Å from it, as r²SCAN relaxed them. The saddle needn't lie beside the lowest form.", "space_group": "R-3m (166)", "conventional_cell_ang": [[3.796, 0.0, 0.0], [-1.898, 3.288, 0.0], [0.0, 0.0, 18.905]], "supercell_ang": [[15.185, 0.0, 0.0], [7.593, 13.151, 0.0], [0.0, 0.0, 18.905]], "lowest_form": ["Fe 0.00 0.00 0.00", "O 0.00 0.00 -2.15", "O 0.00 0.00 2.15", "F 1.90 -1.10 0.66", "F 0.00 2.20 0.66", "F 1.90 1.10 -0.66", "F 0.00 -2.20 -0.66", "F -1.91 -1.10 0.66", "F -1.90 1.10 -0.66", "Y 1.98 1.14 1.78", "Y -1.98 1.14 1.79", "Y -1.98 -1.14 -1.79", "Y 0.00 2.29 -1.79", "Y 0.00 -2.29 1.79", "Y 1.98 -1.14 -1.79", "F 3.80 2.20 0.69", "F 3.80 -2.20 -0.69", "F 0.00 4.39 -0.69", "F 0.00 -4.39 0.69", "F -3.81 2.20 0.69", "F -3.81 -2.20 -0.69", "O 3.81 0.00 2.31", "O 1.90 3.30 2.31", "O -3.81 0.00 2.31", "O -1.91 -3.30 2.31", "O -1.91 3.30 -2.31", "O -3.81 0.00 -2.31", "O 1.90 -3.30 -2.31", "O -1.90 3.30 2.31", "O 1.91 -3.30 2.31", "O 3.81 0.00 -2.31", "O 1.91 3.30 -2.31", "O -1.90 -3.30 -2.31"], "highest_saddle": ["Fe 0.00 0.00 0.00", "O 0.94 0.52 1.40", "O -0.94 -0.52 -1.40", "Y 1.24 0.66 -2.00", "Y -1.24 -0.67 2.00", "O 1.04 2.59 -0.86", "O -1.05 -2.60 0.86", "O 2.85 -0.42 -0.89", "O -2.85 0.41 0.89", "F -0.79 1.76 -2.62", "F 0.79 -1.76 2.62", "F -1.11 1.59 2.62", "F 1.11 -1.59 -2.62", "Y 0.99 2.77 1.46", "Y -0.99 -2.77 -1.46", "Y 2.91 -0.53 1.45", "Y -2.91 0.52 -1.45", "O -0.91 3.78 0.86", "O -2.82 2.67 -0.85", "O 0.91 -3.78 -0.86", "O 2.82 -2.67 0.85", "Y -0.92 3.78 -1.42", "Y 0.92 -3.79 1.42", "Y -2.84 2.70 1.42", "Y 2.84 -2.70 -1.42", "F 2.94 1.70 2.49", "F -2.94 -1.70 -2.49", "F -1.00 -0.57 4.14", "F 1.00 0.57 -4.14", "F 3.02 1.75 -2.64", "F -3.02 -1.75 2.64"]}, "warnings_in_any_run_including_those_set_aside": {"cutoff_below_recommended": "The cutoff of 420 eV is below the recommended 500 eV.", "changed_orbitals": "An atom's p, d or f electrons moved to other orbitals or atoms between two SCF runs.", "changed_spin": "The magnetic moment of an atom or the cell changed by 0.5 Bohr magnetons between two SCF runs.", "neb_electronic_states": "The barrier may be based on energies from two different electronic states.", "neb_end_point": "The last end point is at least 3.080 eV higher than another geometry on the same side of the energy maximum, so the barrier from this end point is underestimated."}, "run_times": ["a first look at one charge, with several r²SCAN relaxations side by side, in our DFT code (97 atoms): 867 s on 16 vCPUs (AMD EPYC).", "a stretch of the search, which is many r²SCAN relaxations and elastic bands, in our DFT code, 2 runs (97 atoms): 3,287 to 6,194 s each on 16 vCPUs (AMD EPYC).", "r²SCAN single point, in our DFT code, 4 runs (97 atoms): 26 to 42 s each on 16 vCPUs (AMD EPYC).", "a stretch of the search, which is many r²SCAN relaxations and elastic bands, in our DFT code (289 atoms): 4,509 s on 32 vCPUs (AMD EPYC).", "r²SCAN single point, at the higher cutoff and on the finer mesh, in our DFT code, 3 runs (289 atoms): 232 to 382 s each on 16 vCPUs (AMD EPYC).", "relaxations in r²SCAN and then in HSE06, in our DFT code, 2 runs (97 atoms): 236 to 238 s each on 16 vCPUs (AMD EPYC).", "elastic bands in r²SCAN and then in HSE06, with their ends' relaxations, in our DFT code (97 atoms): 2,150 s on 16 vCPUs (AMD EPYC).", "elastic bands in r²SCAN and then in HSE06, with their ends' relaxations, in our DFT code (97 atoms): 1,236 s on 32 vCPUs (AMD EPYC).", "HSE06 single point, in our DFT code (97 atoms): 267 s on 16 vCPUs (AMD EPYC)."]}